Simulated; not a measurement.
{"property": "capture of carriers at a defect's level", "host": "monoclinic HfO₂", "formula": "HfO2", "space_group": "P2_1/c", "defect": "Si on a site of Hf next to a vacancy of Hf", "symbol": "Si_Hf–v_Hf", "level": "(0/-1)", "method": "Every value is calculated by DFT, and not measured, in our plane-wave PAW DFT code. Each is under its method's name: the screened hybrid HSE06; DD-r²SCAN, which is r²SCAN with a share of 1/ε∞ = 0.22 of unscreened exact exchange; the middle-range hybrid HISS; or plain r²SCAN, whose gap is too narrow. The cell has 144 sites, on r²SCAN's lattice, with one mean-value k-point and smooth cutoffs centred on 510 eV (HSE06 and HISS) and 540 eV (DD-r²SCAN and r²SCAN). Each charge's start came from a search of many sites, shapes and spins in r²SCAN and HSE06, on an earlier build. HSE06 relaxed those starts. To find two states that a downhill path joins, one charge's structure is then given the other charge and relaxed. Each method relaxed both states at those spins, and followed each along the line through the minima, with closed shells kept unpolarised. Lower electronic states were searched for at both minima's structures, and not at the other points. The points take a looser SCF tolerance than the default, which moved a test's energy by under 0.2 meV. Where the carrier leaves its orbital on the defect, the difference of the two curves is extended as a straight line. Levels have Kumagai and Oba's correction (Phys. Rev. B 89, 195205), and count from that method's own band edges. The ions beyond the cell are added, as a second vibration that a point charge displaces, to the relaxation energies, Huang–Rhys factors, light, barriers and cross-sections. Cross-sections follow Alkauskas, Yan and Van de Walle (Phys. Rev. B 90, 075202), on each method's anharmonic curves. All take HSE06's electron–phonon coupling with the bands within 26 meV of the edge, uncorrected for the cell's charge, and a point charge's Sommerfeld factor at HSE06's harmonic mean mass. That analysis is by our own code. There is no spin–orbit coupling, dispersion term, vibrational entropy or narrowing of the gap by vibrations.", "lab_check": {"result": "This kind missed most of the marks that were set before it was compared with measurements. Only its levels passed. The figures are HSE06's, mostly for Si, Ge and GaN, and no gate oxide or silicon nitride was checked.", "levels": "Passed in HSE06 and DD-r²SCAN, and missed in the other two. 55 of 57 were found, and missed by 0.13 eV on average (10% of the gap), and by up to 0.67. DD-r²SCAN's missed by 0.13, HISS's by 0.18 and r²SCAN's by 0.28. Differences within a host missed by 0.14 eV, which is 90% of their mean size, though those over 0.2 eV had the right sign in 93% of pairs. The only three in oxides (Ga₂O₃ and ZnO) were all about 0.4 eV too shallow (34 to 71% of their depth). HSE06's gaps of GaN and AlN are 8% too narrow, and the other hybrids' 5 to 16% too wide. Oxides' gaps may be further off.", "relaxation_energies": "Missed. 20 were too large by 0.17 eV on average (53% of the measured mean), as an offset and not a factor, and the other hybrids' were larger still. In GaN about 0.07 eV of that comes from how the measured ones are defined. Changes within a host were good to 28%, and those over 0.1 eV had the right sign in 96% of pairs. Ten phonon energies were 37% too low, largely as they leave out the ions beyond the cell.", "light": "Missed. All 16 energies were too low, by 0.45 eV on average (17%; DD-r²SCAN's missed by 12% and HISS's by 11%) and by up to 1.3 in ZnO, though changes over 0.2 eV within a host all had the right sign. Ten widths in GaN were within 11% on average, but their order was unreliable.", "cross_sections": "Missed badly. 30 of 44 got a value. The 16 that release under three times their relaxation energy were off by a median factor of 10, and by up to 10⁵. The other 14 were off by a median factor of about 6,000, and by up to 10¹⁰ or more, nearly all too low, as were all 7 at attractive centres.", "barriers": "Missed. The cross-sections' own had a value for only 11, which missed by 0.02 eV on average, or as much as their size. Of the 16 classical barriers on the curves, 8 were under 0.1 eV, and the rest were 0.12 to 2.3 eV. So a high barrier or a small cross-section here doesn't show that the real capture is slow."}, "known_error": "A random sample, of 69 levels of 25 defects, was repeated in HSE06 in a cell about twice as large, at one k-point. In gaps over 2 eV the levels moved by 0.3% of the gap on average, the relaxation energies by 1.5% of their mean and the barriers by 5% of theirs. In narrower gaps those were 1.3%, 7% and 27%, the last mostly in a few cases. Cross-sections typically moved under twofold, but at worst by over 10⁵ (in Ge). By the later, fuller set of those repeats, about one in nine distances between the minima, and one in seven Huang–Rhys factors, moved by 10% or more. Searching 26 crossings in all coordinates changed their barriers by about 20% of their mean, and lowered 5 by over 0.1 eV. In a small cell, VASP's HSE06 repeated 172 sums of the two relaxation energies to 0.3% of their mean in the wider gaps, and to 0.5% in the narrower. In one more it ended in another electronic state, and was 55% higher. A barrier that rests on an extended curve is rough. Searching 61 defects again, with three times the random moves, found a lower state at 7 of their 183 stable charges (4%).", "definitions": "Q is the mass-weighted distance along the straight line from the higher charge's minimum (x = 0) to the lower's (x = 1). A charge's relaxation energy is its energy at the other's structure above its own minimum. Its phonon energy is from the cell's curvature along Q about that minimum, and its Huang–Rhys factor counts the phonons in its relaxation. A barrier on the curves is the least classical energy at which the two states meet, with the carrier at its band's edge. Tunnelling or a crossing off the line can make a real activation energy far lower, and a repulsive centre's field adds to it. Marcus's is (released − λ)²/4λ, for the mean relaxation energy λ, where the two are within twofold. A capture is inverted if it releases more than the final charge's relaxation energy. Light's energies are vertical ones, between the level and that band's edge. They're given where they lie in the gap and both charges keep the carrier on the defect, and don't show that it glows. A width is at half height, for a Gaussian. It takes one vibration along the line for all those in the cell, and so is narrower than they would give wherever soft and stiff ones both take part. A cross-section is for direct capture by many phonons alone, into one final structure, and is the coefficient over √(3kT/m), with the density-of-states mass. It leaves out capture through excited or hydrogen-like states, other vibrations, Auger capture and light, so a real one can be far larger. The carrier is taken to be in its band, though many oxides trap holes by themselves. A host's atom between the sites, with an empty site beside it, has sometimes just swung aside by about 1 Å, with its bonds whole. A small v is a vacancy.", "notes_with_values_in_HSE06_unless_they_name_another_method": ["In this host HSE06 traps a hole with no defect, about 0.11 eV from its band's edge. So a defect binds one only by as much as its level is deeper than that.", "Some of these results are doubtful; see the notes after them."], "band_gap_eV": {"HSE06": 5.72, "DD-r²SCAN": 6.58, "HISS": 6.58, "r²SCAN": 4.59}, "level_above_valence_band_eV": {"HSE06": 2.27, "DD-r²SCAN": 2.52, "HISS": 2.78, "r²SCAN": 1.39}, "distance_between_the_minima_u½Å": {"HSE06": 5.38, "DD-r²SCAN": 5.34, "HISS": 5.38, "r²SCAN": 5.26}, "longest_move_of_an_atom_Å": {"HSE06": 0.8, "DD-r²SCAN": 0.81, "HISS": 0.82, "r²SCAN": 0.76}, "part_of_each_relaxation_energy_from_ions_beyond_the_cell_eV": 0.28, "states": [{"charge": 0, "net_spin_μB": 0, "structure_in_HSE06": "One Si lies 0.81 Å from a 7-fold site of Hf, with 4 O at 1.62 to 1.69 Å. One O lies between the sites, with 2 O at 1.40 to 1.42 Å and 1 Hf at 2.73 Å. A 7-fold site of Hf is empty, 4.39 Å from the Si and 1.00 Å from the O. A 3-fold site of O is empty, 2.69 Å from the Si and 1.71 Å from the O. The two empty sites are 2.05 Å apart. Those two atoms are 4.30 Å apart.", "relaxation_energy_eV": {"HSE06": 2.62, "DD-r²SCAN": 2.78, "HISS": 3.13, "r²SCAN": 1.84}, "phonon_energy_meV": {"HSE06": 65, "DD-r²SCAN": 67, "HISS": 75, "r²SCAN": 54}, "Huang_Rhys_factor": {"HSE06": 39.0, "DD-r²SCAN": 41.0, "HISS": 41.0, "r²SCAN": 32.0}}, {"charge": -1, "net_spin_μB": 1, "structure_in_HSE06": "One Si lies 0.81 Å from a 7-fold site of Hf, with 4 O at 1.62 to 1.69 Å. One O lies between the sites, with 1 O at 1.30 Å and 1 Hf at 2.82 Å. A 7-fold site of Hf is empty, 4.39 Å from the Si and 1.39 Å from the O. A 3-fold site of O is empty, 2.69 Å from the Si and 1.41 Å from the O. The two empty sites are 2.05 Å apart. Those two atoms are 3.74 Å apart.", "relaxation_is_a_rough_one_from_an_extended_curve_in": "HSE06, DD-r²SCAN, HISS and r²SCAN", "relaxation_energy_eV": {"HSE06": 4.34, "DD-r²SCAN": 4.54, "HISS": 4.97, "r²SCAN": 3.76}, "phonon_energy_meV": {"HSE06": 29, "DD-r²SCAN": 30, "HISS": 31, "r²SCAN": 27}, "Huang_Rhys_factor": {"HSE06": 140.0, "DD-r²SCAN": 150.0, "HISS": 150.0, "r²SCAN": 130.0}}], "electron_capture": {"reaction": "Si_Hf–v_Hf(0) + e⁻ → Si_Hf–v_Hf(-1)", "centre": "neutral", "energy_released_eV": {"HSE06": 3.45, "DD-r²SCAN": 4.06, "HISS": 3.8, "r²SCAN": 3.2}, "barrier_rests_on_an_extended_curve_in": "HSE06, DD-r²SCAN, HISS and r²SCAN", "barrier_on_the_curves_eV": {"HSE06": 0.07, "DD-r²SCAN": 0.02, "r²SCAN": 0.03}, "Marcus's_barrier_eV": {"HSE06": 0.0, "DD-r²SCAN": 0.01, "HISS": 0.0}, "no_cross_section": "No usable electron–phonon coupling was obtained."}, "hole_capture": {"reaction": "Si_Hf–v_Hf(-1) + h⁺ → Si_Hf–v_Hf(0)", "centre": "attractive", "energy_released_eV": {"HSE06": 2.27, "DD-r²SCAN": 2.52, "HISS": 2.78, "r²SCAN": 1.39}, "barrier_on_the_curves_eV": {"HSE06": 0.05, "DD-r²SCAN": 0.02, "HISS": 0.04, "r²SCAN": 0.09}, "Marcus's_barrier_eV": {"HSE06": 0.11, "DD-r²SCAN": 0.09, "HISS": 0.1}, "no_cross_section": "No usable electron–phonon coupling was obtained."}, "agreement_between_methods": {"the_level_lies": {"in the gap's lower half": "HSE06, DD-r²SCAN, HISS and r²SCAN"}, "the_lower_barrier_on_the_curves_is": {"neither, within 0.05 eV or both too high": "HSE06 and DD-r²SCAN", "the hole's": "HISS", "the electron's": "r²SCAN"}, "the_electron's_capture_is": {"not inverted": "HSE06, DD-r²SCAN, HISS and r²SCAN"}, "the_hole's_capture_is": {"not inverted": "HSE06, DD-r²SCAN, HISS and r²SCAN"}, "range_of_λ_among_the_hybrids_as_percent_of_its_mean": 15}, "atoms_in_HSE06": {"orbital_that_takes_the_carrier": "By Löwdin's projections at x = 0.43 and one k-point, which can make like atoms differ, it has 45% on O1 (mostly p), 30% on O3 (mostly p) and 12% on O2 (mostly p), and 1% on the half of the atoms that is furthest from the defect.", "bonds_and_near_distances_that_change_most_Å_from_0_to_-1": ["O3–O1 1.419 → 2.539", "O3–O2 2.281 → 2.848", "O3–O11 3.987 → 4.322", "Hf3–O3 2.217 → 1.943", "O8–O3 4.249 → 4.519", "Hf1–O3 2.135 → 1.938", "Hf1–O13 2.175 → 2.308", "Hf3–O15 2.160 → 2.292", "Hf1–O12 1.998 → 2.101"], "columns": "atom | place at x = 0, in Å from the defect's middle | move to x = 1, in Å | moments at x = 0 and 1, in μB | Bader charges likewise", "nearest_atoms": ["Si1 | 1.44 -2.31 -0.74 | 0.00 0.01 -0.01 | 0.00 0.00 | 3.27 3.26", "O1 | -0.47 1.40 0.32 | 0.46 -0.29 -0.59 | 0.00 0.64 | -0.05 -0.20", "O2 | -0.17 2.54 -0.45 | 0.11 -0.15 -0.13 | 0.00 0.28 | -0.71 -0.59", "O3 | -0.46 1.79 1.69 | -0.12 -0.10 0.45 | 0.00 0.02 | -0.73 -1.29", "O4 | -0.07 -2.90 -0.70 | -0.01 0.03 0.02 | 0.00 0.00 | -1.54 -1.54", "O5 | 2.55 -3.14 -1.65 | 0.00 -0.01 0.00 | 0.00 0.00 | -1.56 -1.56", "O6 | 0.96 -1.04 -1.74 | 0.01 -0.03 -0.06 | 0.00 0.01 | -1.54 -1.53", "O7 | 2.14 -2.81 0.71 | -0.01 0.01 -0.01 | 0.00 0.00 | -1.56 -1.56", "Hf1 | 1.21 0.62 2.33 | -0.14 0.07 -0.03 | 0.00 0.00 | 2.73 2.74", "O8 | -2.05 -0.62 -1.43 | -0.02 -0.01 -0.01 | 0.00 0.00 | -1.34 -1.33", "O9 | -3.08 2.23 1.23 | -0.04 -0.01 -0.01 | 0.00 0.00 | -1.35 -1.36", "O10 | -2.57 -0.68 1.35 | 0.00 -0.01 0.00 | 0.00 0.00 | -1.34 -1.34", "O11 | -2.56 2.15 -1.68 | 0.02 0.00 -0.01 | 0.00 0.00 | -1.35 -1.35", "O12 | 2.63 -0.38 1.34 | -0.03 0.02 -0.02 | 0.00 0.00 | -1.37 -1.39", "Hf2 | 1.64 3.64 -0.31 | 0.03 0.02 -0.01 | 0.00 0.01 | 2.76 2.74", "Hf3 | -1.89 3.18 2.65 | 0.08 -0.08 0.01 | 0.00 0.00 | 2.77 2.74", "O13 | 2.25 -0.47 3.90 | 0.00 0.00 0.01 | 0.00 0.00 | -1.40 -1.41", "O14 | -0.95 2.31 4.36 | -0.14 0.22 0.29 | 0.00 0.00 | -1.37 -1.36", "O15 | -2.85 4.68 3.88 | -0.03 0.04 0.02 | 0.00 0.00 | -1.41 -1.41"]}, "curves_in_HSE06": {"columns": "x | Q in u½Å | the cell's energy in eV above its own minimum, of Si_Hf–v_Hf(0) | of Si_Hf–v_Hf(-1). Brackets mark a point that the curve leaves out, as one charge's electrons are changing their state there or before it, and a dash one that wasn't obtained.", "points": ["-0.33 | -1.75 | 2.653 | –", "-0.26 | -1.38 | 1.443 | –", "-0.18 | -0.98 | 0.626 | –", "-0.13 | -0.70 | 0.285 | (3.901)", "0.00 | 0.00 | 0.000 | (3.541)", "0.14 | 0.77 | 0.201 | 2.712", "0.29 | 1.54 | 0.597 | 1.656", "0.43 | 2.31 | 1.015 | 0.967", "0.57 | 3.08 | 1.399 | 0.528", "0.71 | 3.85 | 1.746 | 0.236", "0.86 | 4.61 | 2.062 | 0.060", "1.00 | 5.38 | 2.337 | 0.000", "1.22 | 6.56 | 2.765 | 0.145", "1.45 | 7.78 | 3.341 | 0.601", "1.68 | 9.04 | (4.185) | 1.399", "1.93 | 10.37 | – | 2.587"]}, "host_crystal": {"primitive_cell_Å": ["5.1136 0.0000 -0.0068", "0.0000 5.1816 0.0000", "-0.8647 0.0000 5.2237"], "supercell_matrix": [[-1, 2, -1], [1, 2, 1], [2, -1, -1]], "nearest_image_Å": 12.4, "means_over_directions_in_r²SCAN": {"optical_permittivity": 4.55, "static_permittivity": 17.6, "mean_longitudinal_optical_phonon_meV": 83}, "masses_of_one_band_and_valley_in_HSE06": {"electron": {"density_of_states": 1.6, "harmonic_mean": 1.3}, "hole": {"density_of_states": 3.1, "harmonic_mean": 2.7}}}, "notes_on_the_results": {"notes_with_values_in_HSE06_unless_they_name_another_method": ["At the other charge's structure Si_Hf–v_Hf(0) has a lower electronic state than the one whose values are given: by 0.73 eV in HSE06 (net spin 2 μB), 0.95 eV in DD-r²SCAN (net spin 2 μB), 0.88 eV in HISS (net spin 2 μB) and 0.54 eV in r²SCAN (net spin 2 μB).", "This Si_Hf–v_Hf(-1) lies 0.22 eV above the lowest that was found at that charge, and so is metastable. The level between the two charges' lowest states is at 2.05 eV from the valence band's edge.", "Si_Hf–v_Hf(-1) is never the lowest charge (a negative U), by at least 0.40 eV: 0 and -2 are equal at 1.65 eV from the valence band's edge.", "In HSE06, DD-r²SCAN, HISS and r²SCAN an atom moves by over 0.6 Å, so one straight vibration describes the change only roughly."]}, "run_times": ["HSE06 relaxation and search for lower electronic states in our DFT code, 4 runs (143 atoms): 32 to 133 s each on one H100.", "HSE06 in our DFT code: both charges' relaxations, the points of both curves, and the searches for lower electronic states (143 atoms): 322 s on one H100.", "HSE06 relaxation of the perfect supercell, and band edges in the primitive cell, in our DFT code (144 atoms): 19 s on one H200.", "HSE06 electron–phonon couplings with the band edges in our DFT code (143 atoms): 76 s on one H100.", "DD-r²SCAN in our DFT code: both charges' relaxations, the points of both curves, and the searches for lower electronic states (143 atoms): 448 s on one H100.", "DD-r²SCAN relaxation of the perfect supercell, and band edges in the primitive cell, in our DFT code (144 atoms): 17 s on one H200.", "HISS in our DFT code: both charges' relaxations, the points of both curves, and the searches for lower electronic states (143 atoms): 433 s on one H100.", "HISS relaxation of the perfect supercell, and band edges in the primitive cell, in our DFT code (144 atoms): 49 s on one H200.", "r²SCAN in our DFT code: both charges' relaxations, the points of both curves, and the searches for lower electronic states (143 atoms): 1,763 s on 32 vCPUs (AMD EPYC 9755).", "r²SCAN relaxation of the perfect supercell, and band edges in the primitive cell, in our DFT code (144 atoms): 20 s on 32 vCPUs (AMD EPYC)."]}